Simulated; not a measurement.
{"what": "Modifying a surface, as before an etch: added I, on bare Cu(111)", "coverage": "9 I atoms in the cell, which is 13.7 per nm², or 3/4 for each (1×1) cell of the unreconstructed face", "series": "The coverage changes, through 1, 3, 4, 6 and 9 in the cell.", "method": "Plane-wave PAW DFT in our DFT code, with a smooth cutoff centred on 570 eV, a shifted 4×4 mesh, a dipole correction, and Gaussian smearing of 0.2 eV, extrapolated to zero. Slabs and gases were relaxed in r²SCAN+rVV10. RPBE and rev-vdW-DF2 are single points on the r²SCAN+rVV10 structures and lattice, and of those only rev-vdW-DF2 has dispersion. The cell keeps the untreated lattice, so a modified layer can be strained. Energies have no zero-point, thermal or spin–orbit terms, and none is a barrier. Each slab's energy had a search for lower electronic states, spin-polarised ones included. Each gas is the lowest of a few shapes, in each functional's own lowest spin, which needn't be the measured ground state.", "starting_surface": "Cu₆₀, over 65.9 Å². The slab was cut from the bulk crystal, with 5 atomic layers. The lowest 2 are held at the bulk's places.", "search": "Basin hopping with short anneals, on the learned potentials PET-MAD-XS and PET-MAD-S (1.6), which have no spin, tried 9,117 structures, with the added atoms on the surface, in its bonds and beneath it. From the lowest, 400 more were tried on another learned potential. The lowest structures on like materials, at a lower coverage (repeated at other sites) and with other added elements were also tried here, first on a learned potential. The structure shown was missed by this coverage's own search, and made from the lowest with another element in the added one's place. The surface's own atoms could move, but none was added or lost. A structure didn't count if a molecule had come off, if two like added atoms had bonded, if one lay among the held atoms, or if it stood over 6 Å above the starting top. DFT calculated 20 of them and relaxed 2, with PET-MAD-S choosing the optimiser's steps. DFT ranked them without spin, apart from the few that had a search for lower states, and then tried 18 of the others again with spin. The lowest in this cell needn't be the real surface's form, nor one that it can reach.", "known_errors": "This kind's check against measurements passed for structures, and missed for energies and levels. In r²SCAN+rVV10, 25 bond lengths of adatoms on metals, Si and Ge were off by a mean 1.3% (0.03 Å), and the commonest site was right in all 30 layers, though for I on Ni(100) the lowest structure was a rebuilt one, and not the measured overlayer. It overbound H, O, Cl and I on metals by a mean 12% of the bond to the free atom (0.41 eV in 14 cases, against a mark of 8%), and by 28% in the four with a halogen. On those 14, rev-vdW-DF2 erred by 12% and RPBE by 5%. They take the lowest calculated coverage, which can be below the measured one. In r²SCAN+rVV10, eight changes of a work function, ionisation energy or electron affinity were off by a mean 38% (0.51 eV, against a mark of 25%), and 11 of 12 measured signs were right. The largest error was 87% (2.6 eV), for O on diamond, where the search found a rebuilt layer that the real surface needn't have. Against nine measured enthalpies of reactions among main-group gases, the bare electronic energies were off by a mean 2% (0.16 eV) in r²SCAN+rVV10, 8% in RPBE, 5% in rev-vdW-DF2 and 2% in HSE06. Against four of tungsten's fluorides, which also lack spin–orbit coupling, r²SCAN+rVV10 overbound by a mean 7% (0.9 eV). Removal energies haven't been checked against measurements, and aren't etch rates. They can jump by several eV between coverages, with how well the hole heals. Of about 1,600 whose remaining atoms another calculation also reached, a fifth were over 10% lower with the rest in its lowest known form. RPBE's removal energies can be far below the others'. In one test each on Si, TiN and HfO₂, relaxing the slabs in RPBE at its own volume raised them by 1, 5 and 19% (up to 0.65 eV), which closed under a fifth of that difference. A second search, twice as hard and from another seed, ended over 0.05 eV a cell above or below the first in 3 of 78 plain overlayers, and in 33 of 76 rebuilt layers. Those 33 differed by a median 3% of the mean reaction energy (0.04 eV), and four by over 10%. On the same structures and one k-point, VASP differed from our DFT code by a mean 0.7% in both 173 reaction energies (0.01 eV) and 100 removal energies (0.03 eV). Lower structures can still have been missed. A rebuilt layer's shift of levels depends on the structure that its search ended in, which all the methods share. In 76 such layers a second search moved it by a mean 22% (0.24 eV) in r²SCAN+rVV10, and by up to 2 eV, with a change of sign. It moved 78 plain overlayers' shifts by a mean 4%, and seven of those by 0.05 to 0.5 eV.", "doubts": ["Some of these results are doubtful; see the notes after them."], "lowest_structure_in_r²SCAN+rVV10": "Back bonds broken in the cell: 23. Added atoms that lie beneath a neighbour: 2. Atoms other than H, N, O, S and halogens that lie over 1.2 Å from the starting places that they best match: 3 Cu (up to 6.4 Å; 3 lifted by over 1.5 Å, and at most 5.6).", "reaction_energies_eV (negative is downhill)": [{"reaction": "1/2 I₂(g) → I(surface)", "mean_from_the_starting_surface": {"r²SCAN+rVV10": -1.11, "RPBE": -0.5, "rev-vdW-DF2": -0.95}, "methods_on_its_sign": "they agree", "mean_from_6_to_9_in_the_cell": {"r²SCAN+rVV10": -0.67, "RPBE": -0.16, "rev-vdW-DF2": -0.56}}, {"reaction": "I(g) → I(surface)", "mean_from_the_starting_surface": {"r²SCAN+rVV10": -2.16, "RPBE": -1.49, "rev-vdW-DF2": -2.06}, "methods_on_its_sign": "they agree"}, {"reaction": "HI(g) → I(surface) + 1/2 H₂(g)", "mean_from_the_starting_surface": {"r²SCAN+rVV10": -1.07, "RPBE": -0.46, "rev-vdW-DF2": -0.94}, "methods_on_its_sign": "they agree"}], "taking_off_an_atom": {"about": "The energy to take one atom of the surface into the gas, alone or with ligands from within 5 Å. PET-MAD-S ranked up to 12 unlike atoms that have enough within that reach, mostly with only their own and the nearest others, and DFT relaxed what the easiest of those left behind. That had no further search, so each value is an upper bound on its reaction's energy in this cell. A lone atom was taken from a modified site. Bonds and moves are net changes, since a like atom can drop into the hole. Only these products were tried.", "from_this_surface": [{"leaves_as": "Cu(g)", "its_unpaired_electrons_in_r²SCAN+rVV10": 1, "energy_eV": {"r²SCAN+rVV10": 4.63, "RPBE": 3.58, "rev-vdW-DF2": 3.94}, "methods_on_the_sign": "they agree", "bonds_cut": {"Cu–Cu": 1, "Cu–I": 3}, "atoms_tried": 3, "largest_move_of_the_rest_Å": 1.82}, {"leaves_as": "CuI(g)", "its_unpaired_electrons_in_r²SCAN+rVV10": 0, "energy_eV": {"r²SCAN+rVV10": 3.44, "RPBE": 2.29, "rev-vdW-DF2": 3.02}, "methods_on_the_sign": "they agree", "bonds_cut": {"Cu–Cu": 1, "Cu–I": 3}, "net_bonds_gained_by_the_rest": {"Cu–Cu": 1, "Cu–I": 1}, "its_ligands": "It had 1 of its 1 ligand already.", "atoms_tried": 3, "largest_move_of_the_rest_Å": 2.34}, {"leaves_as": "CuI₂(g)", "its_unpaired_electrons_in_r²SCAN+rVV10": 1, "energy_eV": {"r²SCAN+rVV10": 2.53, "RPBE": 1.01, "rev-vdW-DF2": 2.16}, "methods_on_the_sign": "they agree", "bonds_cut": {"Cu–Cu": 1, "Cu–I": 3}, "net_bonds_gained_by_the_rest": {"Cu–Cu": 1, "Cu–I": 1}, "its_ligands": "It had 2 of its 2 ligands already.", "atoms_tried": 3, "largest_move_of_the_rest_Å": 1.8}], "from_the_starting_surface": [{"leaves_as": "Cu(g)", "its_unpaired_electrons_in_r²SCAN+rVV10": 1, "energy_eV": {"r²SCAN+rVV10": 5.08, "RPBE": 3.77, "rev-vdW-DF2": 4.41}, "methods_on_the_sign": "they agree", "bonds_cut": {"Cu–Cu": 9}, "atoms_tried": 1, "largest_move_of_the_rest_Å": 0.04}]}, "the_modified_layer": {"about": "All in r²SCAN+rVV10, as means over each group. For the surface's own atoms, two numbers are the values before and after the modification. Bonds are judged by distance. A back bond joins two of the starting surface's atoms, other than H and terminal groups, and counts as broken once it's 25% longer or another atom has gone into it. ICOHP (more negative for a stronger covalent bond, and not a bond energy) and the bond order ICOBI come from our DFT code's own, still provisional projection, and compare only between bonds of the same elements. Bader's charges are left out where their basins are in doubt. Löwdin's depend on the projection, and show only trends.", "added_atoms": [{"atoms": "5 I, bonded to 2 Cu", "height_over_those_Å": 0.74, "Bader_charge_e": -0.32, "Löwdin_charge_e": -0.33, "I–Cu": {"length_Å": 2.525, "range_Å": [2.49, 2.57], "ICOHP_eV": -1.81, "ICOBI": 0.33}}, {"atoms": "2 I, bonded to 3 Cu, with at least one of those over 0.6 Å above it", "height_over_those_Å": 0.86, "Bader_charge_e": -0.31, "Löwdin_charge_e": -0.31, "I–Cu": {"length_Å": 2.642, "range_Å": [2.61, 2.72], "ICOHP_eV": -1.3, "ICOBI": 0.21}}, {"atoms": "1 I, bonded to 3 Cu", "height_over_those_Å": 2.16, "Bader_charge_e": -0.24, "Löwdin_charge_e": -0.24, "I–Cu": {"length_Å": 2.617, "range_Å": [2.57, 2.66], "ICOHP_eV": -1.31, "ICOBI": 0.23}}, {"atoms": "1 I, bonded to 4 Cu", "height_over_those_Å": 1.64, "Bader_charge_e": -0.19, "Löwdin_charge_e": -0.14, "I–Cu": {"length_Å": 2.671, "range_Å": [2.61, 2.81], "ICOHP_eV": -0.96, "ICOBI": 0.14}}], "lowest_and_highest_added_atom_over_the_starting_top_Å": [0.08, 5.79], "mean_distance_to_the_nearest_like_added_atom_Å": {"I": 3.8}, "the_surface's_atoms": [{"atoms": "11 Cu, bonded to 1 I of the added atoms", "rise_Å": 0.01, "Bader_charge_e": [-0.01, 0.1], "change_of_Löwdin_charge_e": 0.11, "back_bonds_an_atom": {"before": 9.8, "kept": 8.4, "broken": 1.5}, "kept_back_bonds": {"to": "Cu", "length_Å": [2.513, 2.516], "ICOHP_eV": [-0.84, -0.85], "ICOBI": [0.115, 0.117]}}, {"atoms": "1 Cu, bonded to 2 I of the added atoms", "rise_Å": 0.02, "Bader_charge_e": [-0.03, 0.18], "change_of_Löwdin_charge_e": 0.2, "back_bonds_an_atom": {"before": 9.0, "kept": 7.0, "broken": 2.0}, "kept_back_bonds": {"to": "Cu", "length_Å": [2.511, 2.53], "ICOHP_eV": [-0.84, -0.81], "ICOBI": [0.12, 0.118]}}, {"atoms": "2 lifted Cu, bonded to 3 I of the added atoms", "rise_Å": 5.6, "Bader_charge_e": [-0.03, 0.43], "change_of_Löwdin_charge_e": 0.46, "size_of_the_Hirshfeld_moment_μB": [0, 0.19], "back_bonds_an_atom": {"before": 9.0, "kept": 1.0, "broken": 8.0}, "kept_back_bonds": {"to": "Cu", "length_Å": [2.518, 2.458], "ICOHP_eV": [-0.91, -0.79], "ICOBI": [0.133, 0.178]}}, {"atoms": "1 lifted Cu, bonded to 4 I of the added atoms", "rise_Å": 4.11, "Bader_charge_e": [-0.03, 0.43], "change_of_Löwdin_charge_e": 0.44, "back_bonds_an_atom": {"before": 9.0, "kept": 0.0, "broken": 9.0}}], "broken_back_bonds_in_the_cell": 23, "the_cell's_net_and_summed_absolute_moments_μB": {"after": [0.81, 0.8]}}, "levels_eV": {"work_function_before_and_after": {"r²SCAN+rVV10": [4.95, 5.86], "RPBE": [4.66, 5.57], "rev-vdW-DF2": [5.06, 5.85]}, "its_change": {"r²SCAN+rVV10": 0.92, "RPBE": 0.91, "rev-vdW-DF2": 0.79}}, "other_structures": {"others_that_r²SCAN+rVV10_relaxed_to_within_0.01_to_0.2_eV_a_cell": 1}, "structure": {"about": "Relaxed in r²SCAN+rVV10, in Cartesian Å, and without its 36 deepest atoms.", "cell": [[8.721, 0.0, 0.0], [-4.36, 7.553, 0.0], [0.0, 0.0, 28.0]], "added": ["I 2.70 4.60 15.99", "I -1.64 4.74 15.90", "I 4.85 0.97 15.64", "I 0.44 0.85 15.64", "I 2.09 6.48 12.53", "I -1.39 2.59 12.39", "I -2.79 6.38 12.38", "I 3.01 2.58 12.35", "I 0.00 4.97 10.27"], "others": ["Cu 4.92 3.45 15.80", "Cu 4.84 5.91 15.78", "Cu 7.00 0.78 14.31", "Cu 3.65 6.29 10.31", "Cu 5.81 2.48 10.25", "Cu 1.43 7.51 10.23", "Cu 7.96 1.27 10.23", "Cu 1.43 2.56 10.21", "Cu -2.88 5.01 10.21", "Cu 3.67 3.80 10.19", "Cu 3.62 1.25 10.18", "Cu 1.43 0.06 10.18", "Cu 2.92 7.54 8.20", "Cu 5.09 1.24 8.20", "Cu 2.91 5.04 8.19", "Cu 5.06 6.28 8.19", "Cu 5.08 3.77 8.19", "Cu 0.71 1.25 8.18", "Cu 2.90 0.00 8.16", "Cu 7.25 2.50 8.16", "Cu 2.90 2.51 8.15", "Cu 0.73 6.31 8.12", "Cu -1.49 5.02 8.10", "Cu 0.74 3.74 8.10"]}, "notes_on_the_results": {"doubts": ["It's magnetic in r²SCAN+rVV10 (0.8 μB over all atoms) but hardly or not at all in RPBE, so that may be r²SCAN's known excess of magnetism."]}, "run_times": ["r²SCAN+rVV10 relaxation of the starting surface in our DFT code, with other functionals' single points (60 atoms): 831 s on 16 vCPUs (AMD EPYC).", "r²SCAN+rVV10 relaxations of a gas in our DFT code, with other functionals' single points, 7 runs (1 to 3 atoms): 29 to 1,173 s each on 8 vCPUs (AMD EPYC).", "relaxations with the treatment undone, on the learned potential PET-MAD-S (1.6): 21 s on 32 vCPUs (Intel Xeon 6975P-C).", "r²SCAN+rVV10 relaxations of the surfaces that products leave behind, in our DFT code, with other functionals' single points, 2 runs (59 to 67 atoms): 465 to 5,944 s each on 32 vCPUs (AMD EPYC, Intel Xeon 6975P-C).", "basin hopping on the learned potentials PET-MAD-XS and PET-MAD-S (1.6), 2 runs (69 atoms): 1,204 to 1,709 s each on 16 vCPUs (AMD EPYC).", "random changes to structures, with no calculation, 2 runs: 4 to 5 s each on 4 vCPUs (AMD EPYC).", "relaxations with a learned potential, and not DFT, 5 runs (69 atoms): 1 to 30 s each on one shared H100.", "r²SCAN+rVV10 relaxations of a coverage's candidates in our DFT code, with other functionals' single points, 3 runs (69 atoms): 2,438 to 5,906 s each on 32 vCPUs (AMD EPYC, Intel Xeon, Intel Xeon 6975P-C)."]}